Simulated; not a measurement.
{"reaction": "ZnMe2(C2H4) → ZnMe2 + C2H4", "what": "Loss of C2H4 from (ethylene)dimethylzinc as a neutral molecule, in the gas", "ligands": {"Me": "methyl", "C2H4": "ethylene"}, "about": "Each species is calculated as one uncharged molecule in vacuum, in its lowest form found, whatever its form in a real solid, liquid or vapour. Molecules are chosen to fill series, and some have never been made.", "series": ["Loss of L from ZnMe2L as a neutral molecule, in the gas", "Loss of C2H4 from Zn(C2H4)Z2 as a neutral molecule, in the gas"], "method": {"program": "The DFT code, in Gaussian basis sets, with all electrons and scalar relativity (X2C).", "structures": "Shapes, conformers and spins were searched with the learned potential OrbMol-v2. The lowest few of each spin were then relaxed in PBE0-D3(BJ), which also gave the harmonic vibrations. That used x2c-TZVPPall on C and H, and the energies' basis on other atoms.", "energies": "Single points on those structures, each with a search for lower electronic states, in x2c-TZVPPall (quadruple zeta from K on) with added diffuse functions, and with no counterpoise correction. Open shells are unrestricted, and so is a singlet where that lowers it. Each species has the spin that is lowest in ωB97M-V, which is the main method. ωB97M(2) is a double hybrid.", "CCSD(T)": "On restricted Hartree–Fock orbitals, in x2c-TZVPPall, plus MP2's change on going to x2c-QZVPPall with added diffuse functions. Hf to Hg instead have cc-pwCVTZ-PP and cc-pwCVQZ-PP, with core potentials. The valence is correlated, with any shells just under it, and the rest is frozen. It isn't extrapolated to a complete basis.", "thermal_terms": "An ideal gas at 1 bar, of rigid rotors with PBE0-D3(BJ)'s unscaled harmonic vibrations. The entropy of modes under about 100 cm⁻¹ is damped by Grimme's formula. Only one conformer counts, so entropies and free energies of floppy molecules are rough. All the methods share these terms, and the spin–orbit shift.", "charges_and_bond_orders": "Intrinsic charges and spin populations come from the DFT code's own form of intrinsic atomic orbitals, and bond orders are Wiberg–Mayer indices in similar orbitals.", "spin_orbit_coupling": "Only degenerate radicals' first-order lowering is counted, from their PBE0 orbitals, or for a free atom from the DFT code's built-in PBE atom."}, "check_against_measurements": "This reaction counts as unchecked, as the check had too few cases like it. On 25 measured binding enthalpies of neutral ligands (mostly CO on transition metals, and amines and ethers on group 13), ωB97M-V is off by a mean of 13 kJ/mol (12%), and misses the marks that were set beforehand.", "check_of_the_search": "Of 139 random reactions that were searched again, with 2.5 times the effort and other random starts, 0 of 263 species and 2 of 32 saddles came out over 4 kJ/mol lower. The largest fall in a barrier was 41 kJ/mol (13%). The reaction enthalpies moved by a mean of 0.1 kJ/mol (0.04%). That leaves out 1 whose repeat hadn't ended.", "products_less_reactants": {"enthalpy_at_298_K_kJ_per_mol": {"ωB97M-V": 7.5, "PBE0-D3(BJ)": 8.2, "r²SCAN-D4": 8.8, "ωB97M(2)": 7.3, "CCSD(T)": 8.7}, "agreement": "The 5 values agree on its sign. They span 1 kJ/mol, or 20% of ωB97M-V's.", "its_parts_kJ_per_mol": {"ωB97M-V electronic energy": 12.6, "spin–orbit shift": 0.0, "PBE0-D3(BJ) zero-point energy": -2.7, "heating to 298 K": -2.4}, "PBE0-D3(BJ)_entropy_at_298_K_J_per_mol_K": 94, "ωB97M-V_Gibbs_energy_at_1_bar_kJ_per_mol": {"298 K": -21, "500 K": -43, "700 K": -66}, "D3(BJ)_dispersion's_part_of_PBE0's_value_kJ_per_mol": 9.2}, "the_broken_bond_in_PBE0-D3(BJ)": {"ligand": "C2H4", "binds": "not bonded to the centre", "distances_Å": {"Zn–C": [3.221, 3.222]}, "sum_of_those_bonds'_orders": 0.0, "ligand's_intrinsic_charge_e": 0.0, "ligand's_Bader_charge_e": 0.02, "electronic_energy_to_part_the_unrelaxed_fragments_kJ_per_mol": 14, "their_relaxation_afterwards_kJ_per_mol": {"the rest": -1, "the ligand": 0}}, "ceilings_on_the_rate": {"method": "A rough ceiling, as no path was searched: the equilibrium constant, times the rate at which the two products would rejoin if every collision of hard spheres 5 Å across did so, and at most kT/h. A barrier to rejoining, a change of spin or the need to line up makes the real rate lower, perhaps by powers of ten. It's the forward rate alone, in the high-pressure limit, so a small molecule at a reactor's pressure can be far slower, and a surface far faster. The rates aren't checked against measurements, and an error of 10 kJ/mol changes one 8-fold at 300 °C. The methods share their entropies, whose error can be tenfold too, and isn't in the spread.", "200 °C": "In every method it's at the cap that kT/h sets, 10^13.0 per s, so the energies don't limit it.", "300 °C": "In every method it's at the cap that kT/h sets, 10^13.1 per s, so the energies don't limit it.", "400 °C": "In every method it's at the cap that kT/h sets, 10^13.1 per s, so the energies don't limit it."}, "species": [{"species": "ZnMe2(C2H4)", "name": "(ethylene)dimethylzinc", "formula": "C4H10Zn", "spin": "singlet", "starts_relaxed": {"by the learned potential": 48, "by DFT, until clearly higher": 3}, "in_PBE0-D3(BJ)": {"bonds_to_the_centre": [{"ligand": "Me", "count": 2, "distances_Å": {"Zn–C": 1.931}, "bond_order": 0.55, "relaxed_force_constant_N_per_m": 224, "ligand's_intrinsic_charge_e": -0.59}, {"ligand": "C2H4", "count": 1, "binds": "not bonded to the centre", "distances_Å": {"Zn–C": [3.221, 3.222]}, "sum_of_those_bonds'_orders": 0.0, "ligand's_intrinsic_charge_e": 0.0}], "angles_degrees": {"C–Zn–C": [176]}, "centre's_charge_e": {"intrinsic": 1.19, "Bader": 0.82}, "dipole_moment_D": 0.73, "highest_filled_level_eV": -7.01, "orbital_gap_eV": 6.47, "zero_point_energy_kJ_per_mol": 321.5, "entropy_at_298_K_J_per_mol_K": 428, "strongest_harmonic_infrared_bands_[cm⁻¹,km/mol]": [[614, 43], [713, 122], [990, 130], [3035, 36], [3119, 65]], "atoms_Å": "Zn 0.000 0.000 0.000; C -0.936 1.665 0.286; H -0.384 2.501 -0.153; H -1.049 1.871 1.353; H -1.934 1.656 -0.158; C 0.822 -1.714 -0.337; H 0.104 -2.446 -0.717; H 1.259 -2.121 0.579; H 1.626 -1.626 -1.073; C 2.324 1.271 1.834; C 2.973 1.018 0.708; H 2.264 0.538 2.630; H 1.829 2.220 2.005; H 3.037 1.753 -0.086; H 3.466 0.069 0.536"}}, {"species": "ZnMe2", "name": "dimethylzinc", "formula": "C2H6Zn", "spin": "singlet", "starts_relaxed": {"by the learned potential": 16, "by DFT, until clearly higher": 1}, "in_PBE0-D3(BJ)": {"bonds_to_the_centre": [{"ligand": "Me", "count": 2, "distances_Å": {"Zn–C": 1.926}, "bond_order": 0.55, "relaxed_force_constant_N_per_m": 230, "ligand's_intrinsic_charge_e": -0.59}], "angles_degrees": {"C–Zn–C": [180]}, "centre's_charge_e": {"intrinsic": 1.17, "Bader": 0.82}, "dipole_moment_D": 0.0, "highest_filled_level_eV": -7.19, "orbital_gap_eV": 6.86, "zero_point_energy_kJ_per_mol": 184.7, "entropy_at_298_K_J_per_mol_K": 304, "strongest_harmonic_infrared_bands_[cm⁻¹,km/mol]": [[620, 48], [718, 102], [1207, 9], [3038, 32], [3121, 50]], "atoms_Å": "Zn 0.000 0.000 0.000; C 0.203 0.789 -1.746; H 0.843 1.673 -1.708; H 0.653 0.083 -2.448; H -0.763 1.095 -2.156; C -0.202 -0.788 1.746; H -1.200 -0.601 2.151; H -0.056 -1.871 1.712; H 0.525 -0.378 2.451"}}, {"species": "C2H4", "name": "ethylene", "formula": "C2H4", "smiles": "C=C", "spin": "singlet"}], "notes_on_the_results": {"remarks": ["In the lowest form found, C2H4 is only loosely held, over 1.3 times the sum of the covalent radii from the centre."]}, "run_times": ["search over shapes, conformers and spins, with the learned potential OrbMol-v2, 3 runs (6 to 15 atoms): 14 to 64 s each on 4 vCPUs (AMD EPYC, Intel Xeon).", "PBE0-D3(BJ) relaxations and vibrations, in the DFT code, 3 runs (6 to 15 atoms): 10 to 220 s each on 4 vCPUs (AMD EPYC).", "single points in four functionals, with PBE0's charges and bond orders, in the DFT code, 3 runs (6 to 15 atoms): 17 to 141 s each on 4 vCPUs (AMD EPYC).", "CCSD(T) in a triple-zeta basis, and MP2 in a quadruple-zeta one, in the DFT code (15 atoms): 99 s on 16 vCPUs (AMD EPYC).", "CCSD(T) in a triple-zeta basis, and MP2 in a quadruple-zeta one, in the DFT code (9 atoms): 18 s on 8 vCPUs (AMD EPYC).", "CCSD(T) in a triple-zeta basis, and MP2 in a quadruple-zeta one, in the DFT code (6 atoms): 5 s on 4 vCPUs (AMD EPYC).", "PBE0-D3(BJ) single points of the two unrelaxed fragments, in the DFT code (9 atoms): 9 s on 4 vCPUs (AMD EPYC)."]}